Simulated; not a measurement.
{"formula": "SrGa", "space_group": "Cmcm", "property": "plasma frequency and Fermi velocity", "method": {"name": "r²SCAN", "program": "The DFT code and BoltzTraP2 26.3.1", "known_error": "In our tests on 28 metals, its plasma frequencies missed the measured ones by 13% in the median and were mostly too high, most of all in the magnets Fe and FeSn, at 1.7 and 2.6 times the measured."}, "notes": ["BoltzTraP2 interpolated the bands from 380 irreducible k-points. The sums over the Fermi surface are at 300 K, without spin–orbit coupling. The plasma frequency is Drude's, unscreened. All electrons are taken to have one mean free path λ, which isn't calculated. Correlations that make electrons heavier are left out."], "caution": "The crystal's structure or ground state is in some doubt; see the notes after the results.", "values": {"plasma_frequency_eV": 2.72, "rms_fermi_velocity_1e5_m_per_s": 3.24, "resistivity_times_mean_free_path_1e-16_ohm_m2": 23.3, "lowest_plasma_frequency_eV": 2.32, "highest_plasma_frequency_eV": 3.19, "resistivity_times_mean_free_path_along_best_axis_1e-16_ohm_m2": 17.2, "resistivity_times_mean_free_path_along_worst_axis_1e-16_ohm_m2": 29.2}, "structure": {"cell": {"a": 4.798, "b": 14.327, "c": 7.316}, "sites": [["Sr", "4c", 0, 0.0583, 0.25], ["Sr", "4c", 0, 0.7809, 0.25], ["Ga", "8f", 0, 0.4169, 0.0753]], "relaxed_in": "r²SCAN", "starting_structure": "a calculated one from the Alexandria database"}, "ground_state": {"method": "r²SCAN", "program": "dft", "energy_above_hull_meV_per_atom": 57, "magnetic_order": "none"}, "notes_on_the_results": {"notes": ["The plasma frequency is 3.19 eV along c, 2.57 along b and 2.32 along a, with a root mean square of 2.72. On their own k-mesh, these sums have 0.85 states per eV and atom at the Fermi level.", "The resistivity times λ is 17.2 × 10⁻¹⁶ Ω m² along c, 27.5 along b and 29.2 along a, with a harmonic mean of 23.3.", "The remaining notes are on the crystal's structure and ground state.", "Another structure of this formula, one built by analogy with a form of SrIn, in space group Cmcm too but with its atoms arranged differently, lies 32 meV per atom below the crystal."]}, "run_times": {"this_property": ["r²SCAN single point with band energies (8 atoms, 192 k-points, bands at 70 k-points): 35 s on 4 vCPUs (Intel Xeon).", "r²SCAN single point with band energies, 4 runs (8 atoms, 192 k-points): from 9 s (bands at 320 k-points) to 13 s (bands at 380 k-points) on 16 vCPUs, summing to 44 s.", "BoltzTraP2, band interpolation and Boltzmann transport, 3 runs (8 atoms): from 3 s (7 bands, 70 irreducible k-points) to 3 s (8 bands, 380 irreducible k-points) on 4 vCPUs (Intel Xeon), summing to 9 s.", "Together these used 15 vCPU-minutes."]}}